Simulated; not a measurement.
{"formula": "Ba2YRuO6", "space_group": "Fm-3m", "property": "magnetocrystalline anisotropy and orbital moments", "method": {"name": "r²SCAN with spin–orbit coupling, in the projected form, by second variation", "program": "dft", "known_error": "On insulators with first-row d³ or high-spin d⁵ ions in our tests, it missed the measured anisotropy by up to 0.35 meV per magnetic atom. On eight of those in the DFT code, second variation missed by up to 0.13 meV, which was half of that crystal's measured value, and gave the wrong sign for one with a tiny anisotropy. r²SCAN has no unique form for spins that can tilt. On 60 random magnets with small cells, in the DFT code but with older PAW data and coarser k-meshes, the spin–orbit part in its multicollinear form, which we trust less, differed from the projected form's by a median of 21%, and had the other sign for 6. In the projected form, second variation came within 10% of self-consistent runs for 56 of the 58 of those that had both."}, "notes": ["These values belong to the calculated collinear order, which may well not be the real one, and another order would have others.", "With 4d and 5d ions we have set three insulators against measurements, whose sizes are uncertain by a factor of two or three. For SrRu₂O₆ and NaOsO₃ r²SCAN gave the measured easy axis, but a smaller size, by up to about five times, or fifteen with canting left out. For (NH₄)₂ReF₆, with rubidium standing in for its ammonium, it gave about twice the size that a powder's susceptibility suggests, and the other sign.", "The anisotropy is for 0 K, and includes the dipolar energy. We haven't tested the orbital moments against measurements.", "The remaining notes are on the crystal's structure and ground state.", "r²SCAN can choose the wrong magnetic order, or give one to a crystal that really has none."], "caution": "Some of these results are doubtful; see the notes after them.", "structure": {"cell": {"a": 8.349}, "sites": [["Ba", "8c", 0.25, 0.25, 0.25], ["Y", "4a", 0, 0, 0], ["Ru", "4b", 0.5, 0.5, 0.5], ["O", "24e", 0.2658, 0, 0]], "relaxed_in": "r²SCAN", "starting_structure": "a guess, made by putting other elements into a known structure and scaling its cell"}, "values": {"anisotropy_constant_MJ_per_m3": 0.1, "anisotropy_energy_meV_per_magnetic_atom": 0.095, "easy_axis": "c", "direction_is_clear_of_the_known_error": false, "orbital_moments_μB": {"spins along c": {"Ru": -0.015, "O": 0.004}, "spins along a": {"Ru": -0.014, "O": 0.004}}}, "ground_state": {"method": "r²SCAN", "program": "dft", "energy_above_hull_meV_per_atom": 0, "magnetic_order": "antiferromagnetic"}, "notes_on_the_results": {"notes": ["In the calculated order, spins are opposed in 2/3 of the Ru–Ru pairs at 5.90 Å and in none at 8.35 Å. The real crystal's pattern can be another.", "Spin–orbit coupling is added to the collinear state by second variation. In r²SCAN the spin moments within atomic spheres are Ru ±1.57, O ±0.10 μB. Without spin–orbit coupling, and on a rough k-mesh, the gap is about 1.0 eV.", "The easy axis comes out as c. Spins at right angles to it, along a, cost 0.095 meV per magnetic atom more, so K = 0.105 MJ/m³. In our tests on insulators semilocal functionals have missed by as much as this K, so which direction is easiest is in some doubt.", "In meV per magnetic atom, the energy along a less that along c is made of +0.106 from spin–orbit coupling in second variation and −0.011 from the dipolar fields between the atoms (without a sample's shape). Half the change in each element's spin–orbit energy is Ba −0.012, Y +0.001, Ru +0.109, O +0.005. That splits what two elements cause together equally between them, and would add up to the first part if second order were exact.", "Orbital moments are means over a site's atoms, projected on orthogonalised (Löwdin) atomic orbitals, in second variation, and positive where parallel to the atom's spin.", "The dipolar part is summed over the spin density of the run without spin–orbit coupling. It leaves out each atom's field on itself, taking an atom to be all the points that lie nearest to it.", "In its projected form, r²SCAN sees the spin density only along the direction that is being tested, so a tilt of the spins away from that direction has no exchange field.", "The finest k-mesh has 512 points, with a smearing of 0.05 eV. The directions are compared by their free energies at that smearing. The PAW data and the cutoff, of 594 eV, are the defaults of the DFT code.", "The remaining notes are on the crystal's structure and ground state.", "The crystal's relaxation began in space group P2_1/c with 20 atoms in the primitive cell, and ended within 0.03 Å of the higher symmetry of space group Fm-3m.", "Without a U, the gap in r²SCAN of a compound with moments on an open d shell can be several times too narrow.", "The ground state leaves out spin–orbit coupling, which is strong on Ru, and can change or remove the moments, and with them the order and any gap."]}, "run_times": {"this_property": ["r²SCAN single point (20 atoms, 64 k-points, spin-polarised): 21 s on 4 vCPUs (Intel Xeon).", "NumPy and SciPy, dipolar sum over the spin density: 14 s on 4 vCPUs (Intel Xeon).", "r²SCAN single point with force-theorem magnetic anisotropy, continued from the converged state, 2 runs (20 atoms, 64 k-points, spin-polarised): 61 s and 2.3 min (512-point k-mesh for the non-self-consistent bands) on 4 vCPUs (Intel Xeon).", "Together these used 16 vCPU-minutes."]}}